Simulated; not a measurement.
{"formula": "K2LiTaO4", "space_group": "I-4", "property": "Bader charges", "method": {"name": "r²SCAN, with Bader's analysis of the density", "program": "our DFT code", "known_error": "In our tests on over 100 crystals, our DFT code's and VASP's mean charges of an element differed by 0.01 e in the median, and by about 0.3 e at most, in perchlorates, where our DFT code's match a calculation with all the electrons."}, "notes": ["A Bader charge is not an oxidation state: in a salt it's usually smaller, and in an alloy it also counts how the atoms share the space.", "Our own script averages the atoms' charges, and gives any maximum of the density on a bond between two like atoms of a non-metal or metalloid to those atoms.", "The values leave out spin–orbit coupling.", "The remaining notes are on the crystal's structure and ground state.", "In a wide-gap oxide of Ti, V, Nb, Ta, Mo or W, the gap in r²SCAN is typically 0 to 15% below the measured edge of absorption, by our tests."], "values": {"mean_charges_e": {"K": 0.85, "Li": 0.9, "Ta": 2.73, "O": -1.33}, "mean_basin_volumes_Å3": {"K": 19.6, "Li": 3.2, "Ta": 11.9, "O": 19.0}}, "structure": {"cell": {"a": 5.805, "c": 7.73}, "sites": [["K", "2a", 0, 0, 0], ["K", "2c", 0, 0.5, 0.25], ["Li", "2b", 0, 0, 0.5], ["Ta", "2d", 0, 0.5, 0.75], ["O", "8g", 0.1386, 0.2728, 0.617]], "relaxed_in": "r²SCAN", "starting_structure": "a calculated one from the Alexandria database"}, "ground_state": {"method": "r²SCAN", "program": "our DFT code", "energy_above_hull_meV_per_atom": 39, "magnetic_order": "none"}, "run_times": {"this_property": ["Our DFT code, r²SCAN single point with Bader charges (8 atoms, 7×7×7 k-mesh): 17 s on 4 vCPUs (Intel Xeon)."]}}